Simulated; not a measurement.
{"formula": "Sr4Pd5ZnP6", "space_group": "Immm", "property": "electric field gradients and quadrupole couplings", "method": {"name": "r²SCAN", "program": "dft", "known_error": "In our tests on 74 crystals, 83 quadrupole couplings of various elements lay typically 10% from the measured ones, and within 25% four times in five, though small ones can be far off."}, "notes": ["The gradients are for atoms at rest. Vzz is the tensor's principal value of largest size. A coupling is the size of eQVzz/h, for the isotope's tabulated quadrupole moment Q (Stone, IAEA, INDC(NDS)-0833, 2021). A site's number counts its element's sites in the structure's order."], "caution": "Some of these results are doubtful; see the notes after them.", "structure": {"cell": {"a": 4.163, "b": 4.197, "c": 35.139}, "sites": [["Sr", "4i", 0, 0, 0.3215], ["Sr", "4j", 0.5, 0, 0.424], ["Pd", "2a", 0, 0, 0], ["Pd", "4j", 0.5, 0, 0.1116], ["Pd", "4j", 0.5, 0, 0.2495], ["Zn", "2c", 0.5, 0.5, 0], ["P", "4i", 0, 0, 0.1474], ["P", "4i", 0, 0, 0.2117], ["P", "4j", 0.5, 0, 0.0436]], "relaxed_in": "r²SCAN", "starting_structure": "a calculated one, made by putting other elements into a structure from the Materials Project or the Crystallography Open Database and relaxing it with the learned potential PET-OMat"}, "values": {"sites": {"Sr1": {"Vzz_1e21_V_per_m2": 1.6, "asymmetry": 0.45, "isotope": "87Sr", "quadrupole_coupling_size_MHz": 11.8, "highest_NQR_line_MHz": 1.93}, "Sr2": {"Vzz_1e21_V_per_m2": -1.41, "asymmetry": 0.23, "isotope": "87Sr", "quadrupole_coupling_size_MHz": 10.4, "highest_NQR_line_MHz": 1.73}, "Pd1": {"Vzz_1e21_V_per_m2": null}, "Pd2": {"Vzz_1e21_V_per_m2": null}, "Pd3": {"Vzz_1e21_V_per_m2": null}, "Zn": {"Vzz_1e21_V_per_m2": 3.69, "asymmetry": 0.01, "Vzz_axis": "along a", "isotope": "67Zn", "quadrupole_coupling_size_MHz": 10.9, "highest_NQR_line_MHz": 3.26}, "P1": {"Vzz_1e21_V_per_m2": 7.64, "asymmetry": 0.43}, "P2": {"Vzz_1e21_V_per_m2": 5.43, "asymmetry": 0.19}, "P3": {"Vzz_1e21_V_per_m2": -2.33, "asymmetry": 0.69}}}, "ground_state": {"method": "r²SCAN", "program": "dft", "energy_above_hull_meV_per_atom": 45, "magnetic_order": "none"}, "notes_on_the_results": {"notes": ["In 10²¹ V/m², Vzz comes out as +3.78 (asymmetry 0.04) at Pd1, +16.9 (asymmetry 0.04) at Pd2 and +2.08 (asymmetry 0.45) at Pd3. That isn't given as a value, since it's what is left of large parts that cancel, on which our codes have disagreed.", "At Sr1, Sr2, P1, P2 and P3, a coarser mesh of k-points may change the gradient by up to a quarter, or by 0.04 × 10²¹ V/m² where it is small."]}, "run_times": {"this_property": ["r²SCAN single point with electric field gradients, 2 runs (16 atoms): 16 s (288 k-points) and 26 s (675 k-points) on 16 vCPUs (AMD EPYC)."]}}